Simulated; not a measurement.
{"formula": "Fe(NH3)2PO4", "space_group": "Pnma", "property": "orbital make-up of the electronic states", "method": {"name": "r²SCAN+U (U = 2.5 eV on Fe), with Löwdin's projections of the states", "program": "our DFT code", "known_error": "In our tests on eleven compounds of Cr to Ni, VASP's U, which acts on other orbitals than our DFT code's, gave the d states 1 to 9 points more of the valence edge, in one made the lowest empty state another band's, and moved the d states' centre up by up to 0.4 eV and the anion's p down by up to 0.6 in the five where those were compared, while another choice of orbitals often changes a share by 10 to 60% of itself."}, "notes": ["Our DFT code projects the states on free atoms' orbitals, made orthogonal by Löwdin's method, and our own script averages over energy, so counts and shares are approximate.", "A shell's centre is the mean energy of the middle 80% of its filled states, over all its element's atoms, and its marks are the means around their 10% and 90% points. Its count includes its share of the bonds, so a formally empty shell has one too.", "What a shell has below the lowest energy that is counted, as in the 2s bands of N, O and F, is left out, so its count can be short.", "Energies are from the valence-band top, and states are counted down to −12 eV. A shell may have gaps between its marks, so its centre is a mean and needn't be a level. Weight in a distant band can pull a mark far out, and the centre too.", "The U lowers the filled states of the shell that it acts on and raises the empty ones, so these figures depend on its size.", "The shares of the highest filled and the lowest empty state are means over any states that are degenerate with them. Those within 0.3 eV can differ, since a flatter band nearby can outweigh that state.", "The rest of the states lies in shells that aren't named, such as most elements' outer s, or in no orbital, as between the atoms. Most metals' empty p shells aren't projected on, so their neighbours' counts and shares take in part of that weight.", "The remaining notes are on the crystal's structure and ground state.", "In our tests on oxides, the gap in r²SCAN with a U missed measured ones by 0.5 eV on average, and was about as often too wide as too narrow.", "r²SCAN+U can choose the wrong magnetic order, or give one to a crystal that really has none."], "structure": {"cell": {"a": 10.237, "b": 6.389, "c": 7.533}, "sites": [["Fe", "4c", 0.1561, 0.25, 0.0917], ["P", "4c", 0.3395, 0.25, 0.4597], ["O", "4c", 0.2173, 0.25, 0.3414], ["O", "4c", 0.4638, 0.25, 0.3425], ["O", "8d", 0.1619, 0.5592, 0.0842], ["N", "4c", 0.0993, 0.25, 0.814], ["N", "4c", 0.3517, 0.25, 0.9853], ["H", "4c", 0.1763, 0.25, 0.729], ["H", "4c", 0.4172, 0.25, 0.0875], ["H", "8d", 0.0437, 0.1211, 0.7908], ["H", "8d", 0.1353, 0.6212, 0.4081]], "relaxed_in": "r²SCAN+U (U = 2.5 eV on Fe)", "starting_structure": "a calculated one from the Materials Project"}, "values": {"filled_shells": {"Fe 3d": {"electrons_per_atom": 5.6, "centre_eV": -5.44, "lower_mark_eV": -7.2, "upper_mark_eV": -1.5}, "P 3p": {"electrons_per_atom": 1.0, "centre_eV": -4.84, "lower_mark_eV": -6.7, "upper_mark_eV": -2.3}, "O 2p": {"electrons_per_atom": 5.1, "centre_eV": -2.63, "lower_mark_eV": -6.5, "upper_mark_eV": -0.4}, "N 2p": {"electrons_per_atom": 4.4, "centre_eV": -4.92, "lower_mark_eV": -6.9, "upper_mark_eV": -1.1}, "H 1s": {"electrons_per_atom": 0.4, "centre_eV": -6.32, "lower_mark_eV": -7.0, "upper_mark_eV": -4.9}}, "shares_within_0.3_eV_of_the_valence_band_top_percent": {"O 2p": 67, "N 2p": 19, "Fe 3d": 9, "the rest": 4}, "shares_within_0.3_eV_of_the_conduction_band_bottom_percent": {"Fe 3d": 91, "O 2p": 7, "the rest": 1}, "shares_of_the_highest_filled_state_percent": {"O 2p": 56, "N 2p": 30, "Fe 3d": 9, "the rest": 4}, "shares_of_the_lowest_empty_state_percent": {"Fe 3d": 92, "O 2p": 5, "P 3p": 1, "the rest": 1}}, "ground_state": {"method": "r²SCAN+U", "program": "our DFT code", "energy_above_hull_meV_per_atom": 0, "magnetic_order": "antiferromagnetic"}, "run_times": {"this_property": ["Our DFT code, r²SCAN+U single point with density of states (112 atoms, 36 k-points, 240-point k-mesh for the density of states, spin-polarised): 8.3 min on 16 vCPUs (AMD EPYC)."]}}